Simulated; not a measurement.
{"formula": "Rb3ICl2", "space_group": "P-3m1", "property": "electric field gradients and quadrupole couplings", "method": {"name": "r²SCAN+rVV10", "program": "dft", "known_error": "In our tests on 74 crystals, 83 quadrupole couplings of various elements lay typically 10% from the measured ones, and within 25% four times in five, though small ones can be far off."}, "notes": ["The gradients are for atoms at rest. Vzz is the tensor's principal value of largest size. A coupling is the size of eQVzz/h, for the isotope's tabulated quadrupole moment Q (Stone, IAEA, INDC(NDS)-0833, 2021). A site's number counts its element's sites in the structure's order.", "Spin–orbit coupling is left out, which can move the gradients at and beside I. In our tests it moved some heavy elements' by next to nothing, and Bi's in Bi₂Se₃ by over half.", "The remaining notes are on the crystal's structure and ground state.", "The gap of a halide in r²SCAN+rVV10 is typically 25 to 35% too narrow, by our tests.", "With spin–orbit coupling a gap in r²SCAN+rVV10 is usually too narrow, so it needn't be nearer the real one than the gap without."], "structure": {"cell": {"a": 4.799, "c": 11.776}, "sites": [["Rb", "1a", 0, 0, 0], ["Rb", "2d", "1/3", "2/3", 0.3059], ["I", "1b", 0, 0, 0.5], ["Cl", "2d", "1/3", "2/3", 0.8473]], "relaxed_in": "r²SCAN+rVV10", "starting_structure": "a calculated one from the Open Quantum Materials Database"}, "values": {"sites": {"Rb1": {"Vzz_1e21_V_per_m2": 1.61, "asymmetry": 0.0, "isotope": "87Rb", "quadrupole_coupling_size_MHz": 5.2, "highest_NQR_line_MHz": 2.6}, "Rb2": {"Vzz_1e21_V_per_m2": -0.33, "asymmetry": 0.0, "isotope": "87Rb", "quadrupole_coupling_size_MHz": 1.06, "highest_NQR_line_MHz": 0.529}, "I": {"Vzz_1e21_V_per_m2": 5.57, "asymmetry": 0.0, "isotope": "127I", "quadrupole_coupling_size_MHz": 92.7, "highest_NQR_line_MHz": 27.8}, "Cl": {"Vzz_1e21_V_per_m2": -0.55, "asymmetry": 0.0, "Vzz_axis": "along c", "isotope": "35Cl", "quadrupole_coupling_size_MHz": 1.09, "highest_NQR_line_MHz": 0.544}}}, "ground_state": {"method": "r²SCAN+rVV10", "program": "dft", "energy_above_hull_meV_per_atom": 15, "magnetic_order": "none"}, "notes_on_the_results": {"notes": ["By Löwdin's projections, Cl's p orbital along the axis of Vzz holds 1.94 electrons, and the two across it 1.94 each on average. These counts move charge from anions to cations, so they compare only between sites with like neighbours, and to about 0.03 electron. In our tests an imbalance of under 0.2 electron followed the gradient poorly."]}, "run_times": {"this_property": ["r²SCAN+rVV10 single point with electric field gradients (6 atoms, 243 k-points): 15 s on 4 vCPUs (Intel Xeon).", "r²SCAN+rVV10 single point (6 atoms, 243 k-points): 17 s on 4 vCPUs (Intel Xeon).", "Together these used 2.1 vCPU-minutes."]}}